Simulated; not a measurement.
{"formula": "Ba4IrO6", "space_group": "R-3c", "property": "altermagnetism and spin splitting", "method": {"name": "r²SCAN", "program": "dft", "known_error": "Its classing of a given order agreed with a second analysis for all 137 antiferromagnets in our tests, so it is as sure as the calculated order and structure."}, "notes": ["The values leave out spin–orbit coupling.", "The remaining notes are on the crystal's structure and ground state.", "The ground state's band edges weren't searched for again with spin–orbit coupling, so its gap with that may be too wide. The ground state's two gaps alone don't show whether spin–orbit coupling has inverted the bands.", "The magnetic orders were compared without spin–orbit coupling, which is strong on Ir, and can change which is lowest.", "r²SCAN can choose the wrong magnetic order, or give one to a crystal that really has none."], "caution": "The crystal's structure or ground state is in some doubt; see the notes after the results.", "values": {"is_altermagnet": false, "largest_spin_moment_within_a_sphere_μB": 0.46, "best_other_order_less_best_altermagnet_meV_per_magnetic_atom": -3.5}, "structure": {"cell": {"a": 10.257, "c": 12.625}, "sites": [["Ba", "6a", 0, 0, 0.25], ["Ba", "18e", 0.3674, 0, 0.25], ["Ir", "6b", 0, 0, 0], ["O", "36f", 0.0219, 0.1764, 0.4065]], "relaxed_in": "r²SCAN", "starting_structure": "a calculated one from the Materials Project"}, "ground_state": {"method": "r²SCAN", "program": "dft", "energy_above_hull_meV_per_atom": 0, "magnetic_order": "antiferromagnetic"}, "notes_on_the_results": {"notes": ["In the calculated order, spins are opposed in 1/3 of the Ir–Ir pairs at 6.28 Å and in all at 6.31 Å. The real crystal's pattern can be another.", "It isn't an altermagnet, since a translation takes one spin's atoms to the other's, which makes the two spins' bands the same at every k-point. Of the orders that were searched, the best altermagnet lies 3.5 meV per Ir higher. That compares the best order of each sort on the structure and k-points of the search's rougher runs, and so leaves out what each gains by relaxing.", "The remaining notes are on the crystal's structure and ground state.", "A distortion to a lower symmetry strains the crystal by up to 0.7% and shifts atoms by up to 0.04 Å, which is averaged out in the structure that is given.", "Without a U, the gap in r²SCAN of a compound with moments on an open d shell can be several times too narrow."]}}